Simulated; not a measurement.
{"material": "amorphous Sn₅₆Zn₃₈Zr₆ oxide", "nominal_atomic_percent": {"O": 61.83, "Sn": 21.37, "Zn": 14.5, "Zr": 2.29}, "how_its_cells_were_made": "The learned potential PET-MAD-S 1.6 cooled 6 melts of about 101 atoms (starting temperature 3200 to 3500 K) at 70 to 78 K/ps, with its pressure corrected to DFT's, to 45% of their starting temperature, and then to 300 K in a few ps. VASP, in r²SCAN+rVV10 without spin, then relaxed each glass's atoms and volume at 0 K. Springs kept the hot anions from pairing. So fast a quench leaves more disorder than a real glass has, and the composition may really crystallise or unmix.", "cell": "Number 2 of 6. One cell's values scatter about the glass's.", "atoms_in_the_cell": {"O": 62, "Sn": 21, "Zn": 14, "Zr": 3}, "structure": {"method": "A learned potential's quench, last relaxed in r²SCAN+rVV10 by our DFT code.", "cubic_cell_side_angstrom": 10.698, "positions_angstrom": {"O": [[7.52, 4.73, 1.9], [8.54, 7.65, 8.8], [3.62, 9.65, 8.54], [6.62, 10.33, 6.0], [2.11, 4.72, 3.22], [9.25, 2.31, 2.19], [8.23, 8.28, 5.74], [3.97, 6.58, 8.4], [7.95, 1.8, 4.3], [6.21, 8.97, 8.12], [2.02, 6.41, 5.98], [1.01, 3.89, 0.64], [10.62, 6.45, 2.31], [7.39, 4.29, 9.07], [4.82, 4.24, 10.32], [4.4, 5.17, 5.16], [5.69, 3.05, 3.92], [6.68, 1.92, 1.26], [8.14, 7.32, 3.33], [0.84, 1.31, 2.09], [7.72, 4.79, 4.84], [6.22, 1.68, 9.14], [4.39, 0.88, 6.34], [1.9, 4.48, 8.68], [6.8, 5.97, 7.29], [6.4, 9.96, 0.51], [9.43, 3.68, 7.46], [10.38, 4.99, 4.6], [8.07, 7.77, 0.88], [10.33, 9.4, 7.5], [3.78, 8.41, 0.64], [4.01, 0.64, 0.88], [3.44, 2.18, 9.45], [4.81, 5.67, 2.5], [4.72, 4.16, 7.54], [0.64, 0.03, 4.81], [8.8, 9.92, 3.34], [10.68, 7.8, 0.24], [2.43, 6.1, 0.18], [10.43, 2.27, 4.97], [5.96, 10.62, 3.52], [1.38, 1.38, 7.5], [2.02, 3.62, 6.19], [1.4, 9.95, 9.97], [8.71, 0.88, 7.18], [3.66, 3.11, 1.48], [0.76, 9.13, 2.48], [6.59, 2.65, 6.59], [9.13, 1.89, 10.0], [1.24, 7.56, 8.67], [6.06, 6.78, 10.45], [3.0, 2.33, 4.09], [2.7, 7.42, 3.47], [9.96, 6.4, 6.85], [9.68, 10.09, 0.75], [5.33, 8.23, 5.39], [0.3, 7.96, 4.8], [9.8, 5.12, 9.9], [3.26, 10.23, 3.15], [8.36, 10.02, 9.32], [2.59, 9.1, 6.07], [5.72, 8.08, 2.8]], "Sn": [[0.37, 5.86, 0.44], [7.03, 8.53, 9.96], [0.75, 7.82, 6.77], [2.79, 4.0, 10.43], [9.62, 8.4, 2.07], [6.15, 4.55, 5.98], [9.98, 0.92, 3.5], [4.61, 9.45, 6.8], [1.07, 6.23, 4.0], [7.05, 8.96, 4.24], [8.05, 2.4, 8.42], [2.99, 5.13, 7.09], [5.68, 5.45, 8.98], [8.82, 5.66, 8.3], [1.86, 9.28, 4.15], [7.48, 3.0, 2.74], [10.22, 9.13, 9.57], [3.96, 3.99, 3.34], [6.13, 1.3, 5.04], [2.94, 8.03, 9.57], [5.09, 2.14, 0.11]], "Zn": [[3.4, 6.82, 1.72], [2.57, 1.67, 5.91], [10.57, 0.63, 6.55], [9.19, 3.63, 5.44], [10.33, 2.59, 0.62], [2.77, 1.36, 2.39], [8.06, 0.55, 0.37], [0.68, 3.26, 7.66], [8.92, 6.48, 5.05], [2.42, 0.54, 8.92], [4.84, 2.16, 7.84], [0.99, 10.41, 1.07], [1.14, 3.41, 4.36], [4.43, 7.0, 4.28]], "Zr": [[4.85, 9.81, 1.86], [6.77, 6.5, 1.84], [8.07, 9.57, 7.28]]}}, "density": {"method": "The volume that VASP's r²SCAN+rVV10 gave after the learned potential's quench.", "known_error": "It was 4% from the measured density (root mean square) in 45 oxide glasses and dense films.", "g_per_cm3": 6.34}, "thermal_conductivity": {"method": "Calculated by the harmonic theory of Allen and Feldman, in r²SCAN+rVV10 without spin, by our plane-wave PAW DFT code. That relaxed the cell's atoms again at its volume, to 0.003 eV/Å, and found its force constants by perturbation theory, at 500 eV and Γ. They were interpolated to 4×4×4 wavevectors, with the long-ranged forces of the Born charges. A mode's diffusivity sums its couplings to the others by the heat flux, and we gave that sum's delta function a Gaussian's standard deviation of 1 meV, which is four spacings of the lower half of the modes. The modes have Bose–Einstein statistics, and the structure is frozen at every temperature. Anharmonicity, the long free paths of sound waves, any electrons' heat and a film's interfaces are left out.", "known_error": "It usually reads low, and it failed its check on films. For about 55 bulk oxide glasses at room temperature, it gave a median 0.8 of the measured value, and 0.65 to 1.1 for eight in ten. About a quarter of those were measured as diffusivities, which we multiplied by our own heat capacities. For 19 oxide and nitride films the median was 0.8 too, but that range was 0.5 to 1.6, and it predicted the changes between one laboratory's films no better than assuming none. In–Zn and In–Ga–Zn oxides read 0.45 to 0.75, and no oxide of Hf or Zr could be checked. Other temperatures are nearly unchecked, and the cold values can be much lower still, as Si₃N₄'s was at 100 K.", "at_300_k_w_per_m_k": 0.872, "along_x_y_and_z_at_300_k_w_per_m_k": [0.869, 0.857, 0.89], "by_temperature_w_per_m_k": {"100 K": 0.477, "150 K": 0.638, "200 K": 0.746, "250 K": 0.821, "300 K": 0.872, "400 K": 0.934, "500 K": 0.968, "600 K": 0.988}}, "dielectric_response": {"method": "Perturbation theory in r²SCAN+rVV10 by our DFT code, on a shifted 2×2×2 mesh, with the ions' part from the harmonic modes at Γ. One soft mode can dominate that part in a cell.", "known_error": "These weren't themselves checked against measurements. In 356 oxide cells both constants were a median 2% above those of a method in VASP, whose static constant erred by about 25% against measured oxides. That one was 1.6 to 1.8 times too high for five of nine films with much La or Zr, and only 0.4 to 0.6 of the four highest measured constants, those of Nb₂O₅, SrTa₂O₆, LaLuO₃ and a bismuth borate.", "electronic_dielectric_constant": 4.37, "static_dielectric_constant": 17.2, "mean_born_charges_e": {"O": -2.15, "Sn": 4.13, "Zn": 2.22, "Zr": 5.1}}, "run_times": ["r²SCAN+rVV10 relaxation, perturbation theory with a field and Allen–Feldman sums in our DFT code (100 atoms): 623 s on 16 vCPUs (AMD EPYC)."]}